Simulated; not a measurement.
{"series": "Core levels of the products of the adsorption of the hydrides of Si, P, S and Cl on bare Ru(0001)", "what_changes": "the element", "about": "These values are gathered from the members' own records, and the series may have further members that aren't given here. A pair of members is compared in the methods that have both. The methods disagree on it if two put it in opposite orders, each by more than any stated margin, and it's otherwise too close to tell if one is within that margin. Signs are counted likewise. A percentage is null where the mean size is within the margin. Agreement between methods doesn't show that they're right.", "quantities": [{"quantity": "shift of the named atom's line from the free molecule's, in eV", "methods_and_checks": ["Plane-wave PAW DFT in VASP 6.6.1, as the difference of total energies with and without a core hole, corrected on a surface for the hole's periodic images. Each functional takes the same structure, which r²SCAN+rVV10 in our DFT code relaxed, mostly from a learned potential's proposal. Each element's binding energies are tied to one measured line, so the functionals' agreement on their size shows little, and it's their changes between members that test them. The runs have a frozen core, and on our test molecules r²SCAN's 2p shifts of Al, Si, P and S were on average 6 to 7% larger than all-electron PySCF's, by up to 0.6 eV, and some metals' were off by as large a share or more. A small shift whose initial- and final-state parts nearly cancel can be off by a larger one. A member with unlike atoms of an element gives the sort that its note names. Unless the quantity names an element, that atom can be of another element from one member to the next, as the one that binds comes first. Outside metals each face has its own zero, its vacuum level, so a change of binding energy between faces includes that of their potentials, and spectra wouldn't show it as it stands. Members can differ in their site and coverage, and their own records have the known errors."], "members": [{"member": "SiH4", "note": "2p3/2 of Si in SiH, bonded to H, and to 3 Ru of the surface; counted from free SiH4's Si bonded to 4 H; its sort is unchecked against measurements", "r²SCAN": -2.88, "RPBE": -2.99, "PBEsol": -2.61}, {"member": "PH3", "note": "2p3/2 of P, bonded to 3 Ru of the surface; counted from free PH3's P bonded to 3 H; its sort is unchecked against measurements", "r²SCAN": -3.81, "RPBE": -3.89, "PBEsol": -3.46}, {"member": "H2S", "note": "2p3/2 of S, bonded to 3 Ru of the surface; counted from free H2S's S bonded to 2 H", "r²SCAN": -3.72, "RPBE": -3.8, "PBEsol": -3.39}, {"member": "HCl", "note": "2p3/2 of Cl, bonded to 3 Ru of the surface; counted from free HCl's Cl bonded to H", "r²SCAN": -3.48, "RPBE": -3.59, "PBEsol": -3.24}], "agreement": {"margin": 0.1, "all methods": {"on_each_member's_sign": {"agree": 4, "disagree": 0}, "on_each_pair's_order": {"agree": 5, "disagree": 0, "too_close_to_tell": 1}}, "RPBE against r²SCAN": {"on_each_member's_sign": {"agree": 4, "disagree": 0}, "on_each_pair's_order": {"agree": 5, "disagree": 0, "too_close_to_tell": 1}, "mean_difference": -0.095, "mean_absolute_difference_as_percent_of_the_mean_size": 2.7, "mean_absolute_difference_in_changes_between_members_as_percent_of_their_mean_size": 4.0}, "PBEsol against r²SCAN": {"on_each_member's_sign": {"agree": 4, "disagree": 0}, "on_each_pair's_order": {"agree": 5, "disagree": 0, "too_close_to_tell": 1}, "mean_difference": 0.297, "mean_absolute_difference_as_percent_of_the_mean_size": 8.6, "mean_absolute_difference_in_changes_between_members_as_percent_of_their_mean_size": 12.9}}}, {"quantity": "shift from the substrate's own line, of a surface atom that the species has changed, in eV", "methods_and_checks": ["Plane-wave PAW DFT in VASP 6.6.1, as the difference of total energies with and without a core hole, corrected on a surface for the hole's periodic images. Each functional takes the same structure, which r²SCAN+rVV10 in our DFT code relaxed, mostly from a learned potential's proposal. Each element's binding energies are tied to one measured line, so the functionals' agreement on their size shows little, and it's their changes between members that test them. The runs have a frozen core, and on our test molecules r²SCAN's 2p shifts of Al, Si, P and S were on average 6 to 7% larger than all-electron PySCF's, by up to 0.6 eV, and some metals' were off by as large a share or more. A small shift whose initial- and final-state parts nearly cancel can be off by a larger one. A member with unlike atoms of an element gives the sort that its note names. Unless the quantity names an element, that atom can be of another element from one member to the next, as the one that binds comes first. Outside metals each face has its own zero, its vacuum level, so a change of binding energy between faces includes that of their potentials, and spectra wouldn't show it as it stands. Members can differ in their site and coverage, and their own records have the known errors."], "members": [{"member": "SiH4", "note": "3d5/2 of surface Ru bonded to H and 9 Ru, and to Si of the species; its sort is unchecked against measurements", "r²SCAN": -0.36, "RPBE": -0.35, "PBEsol": -0.36}, {"member": "PH3", "note": "3d5/2 of surface Ru bonded to H and 9 Ru, and to P of the species; its sort is unchecked against measurements", "r²SCAN": -0.24, "RPBE": -0.24, "PBEsol": -0.25}, {"member": "H2S", "note": "3d5/2 of surface Ru bonded to 9 Ru, and to S of the species", "r²SCAN": -0.23, "RPBE": -0.23, "PBEsol": -0.23}, {"member": "HCl", "note": "3d5/2 of surface Ru bonded to 9 Ru, and to Cl of the species", "r²SCAN": -0.26, "RPBE": -0.25, "PBEsol": -0.22}], "agreement": {"margin": 0.1, "all methods": {"on_each_member's_sign": {"agree": 4, "disagree": 0}, "on_each_pair's_order": {"agree": 2, "disagree": 0, "too_close_to_tell": 4}}, "RPBE against r²SCAN": {"on_each_member's_sign": {"agree": 4, "disagree": 0}, "on_each_pair's_order": {"agree": 2, "disagree": 0, "too_close_to_tell": 4}, "mean_difference": 0.005, "mean_absolute_difference_as_percent_of_the_mean_size": 1.8, "mean_absolute_difference_in_changes_between_members_as_percent_of_their_mean_size": null}, "PBEsol against r²SCAN": {"on_each_member's_sign": {"agree": 4, "disagree": 0}, "on_each_pair's_order": {"agree": 2, "disagree": 0, "too_close_to_tell": 4}, "mean_difference": 0.0075, "mean_absolute_difference_as_percent_of_the_mean_size": 4.6, "mean_absolute_difference_in_changes_between_members_as_percent_of_their_mean_size": null}}}]}